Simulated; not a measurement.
{"formula": "Mn2GaC", "space_group": "P6_3/mmc", "property": "magnetocrystalline anisotropy and orbital moments", "method": {"name": "r²SCAN with spin–orbit coupling, in the projected form, by second variation, summed by tetrahedra", "program": "dft", "known_error": "On 20 ferromagnetic metals in our tests, given their measured structures and orders, it had the measured easy direction for 16 and the anisotropy constant within a factor of two for 10, but another order can reverse its sign. r²SCAN has no unique form for spins that can tilt. On 60 random magnets with small cells, in the DFT code but with smearing, older PAW data and coarser k-meshes, the spin–orbit part in its multicollinear form, which we trust less, differed from the projected form's by a median of 21%, and had the other sign for 6. In the projected form, second variation came within 10% of self-consistent runs for 56 of the 58 of those that had both."}, "notes": ["The anisotropy is for 0 K, and includes the dipolar energy. We haven't tested the orbital moments against measurements.", "The remaining notes are on the crystal's structure and ground state.", "r²SCAN can give a metal moments that are too large, or that the real one lacks, and can choose the wrong order."], "values": {"anisotropy_constant_MJ_per_m3": -0.51, "anisotropy_energy_meV_per_magnetic_atom": -0.072, "easy_plane_at_right_angles_to": "c", "direction_is_clear_of_the_k_point_error": true, "orbital_moments_μB": {"spins along c": {"Mn": 0.019}, "spins along a": {"Mn": 0.027}}}, "structure": {"cell": {"a": 2.881, "c": 12.56}, "sites": [["Mn", "4f", "1/3", "2/3", 0.5855], ["Ga", "2c", "1/3", "2/3", 0.25], ["C", "2a", 0, 0, 0]], "relaxed_in": "r²SCAN", "starting_structure": "a calculated one, made by putting other elements into a structure from the Materials Project or the Crystallography Open Database and relaxing it with the learned potential PET-OMat"}, "ground_state": {"method": "r²SCAN", "program": "dft", "energy_above_hull_meV_per_atom": 0, "magnetic_order": "antiferromagnetic"}, "notes_on_the_results": {"notes": ["In the calculated order, spins are parallel out to 3.96 Å, and opposed in all of the Mn–Mn pairs at 4.13 Å and in none at 4.90 Å. The real crystal's pattern can be another.", "Spin–orbit coupling is added to the collinear state by second variation. In r²SCAN the spin moments within atomic spheres are Mn ±2.39, C ±0.27 μB.", "The spins lie in the plane at right angles to c. Along c they cost 0.072 meV per magnetic atom more, so K = −0.51 MJ/m³, to within about 0.05 from the k-points and how they are summed.", "In meV per magnetic atom, the energy along a less that along c is made of +0.057 from spin–orbit coupling in second variation with smearing, −0.014 from removing the smearing and −0.116 from the dipolar fields between the atoms (without a sample's shape). Half the change in each element's spin–orbit energy is Mn +0.041, Ga +0.017, C +0.000. That splits what two elements cause together equally between them, and would add up to the first part if second order were exact.", "Orbital moments are means over a site's atoms, projected on orthogonalised (Löwdin) atomic orbitals, in second variation, and positive where parallel to the atom's spin.", "The dipolar part is summed over the spin density of the run without spin–orbit coupling. It leaves out each atom's field on itself, taking an atom to be all the points that lie nearest to it. With touching spheres as the atoms, it would be −0.114 meV per magnetic atom, in place of −0.116.", "In its projected form, r²SCAN sees the spin density only along the direction that is being tested, so a tilt of the spins away from that direction has no exchange field.", "The finest k-mesh has 4,056 points. The directions' energies are summed on it by tetrahedra, which have no smearing but converge more slowly with the k-mesh. The density, the spin and orbital moments and the elements' shares have a Gaussian smearing of 0.1 eV. The PAW data and the cutoff, of 528 eV, are the defaults of the DFT code."]}, "run_times": {"this_property": ["r²SCAN single point (8 atoms, 507 k-points, spin-polarised): 19 s on 4 vCPUs (Intel Xeon).", "NumPy and SciPy, dipolar sum over the spin density: 4 s on 4 vCPUs (Intel Xeon).", "r²SCAN single point with force-theorem magnetic anisotropy, continued from the converged state (8 atoms, 507 k-points, 4,056-point k-mesh for the non-self-consistent bands, spin-polarised): 2.4 min on 4 vCPUs (Intel Xeon).", "Together these used 11 vCPU-minutes."]}}